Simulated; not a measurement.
{"formula": "K2LaPuO6", "space_group": "Fm-3m", "property": "Bader charges", "method": {"name": "r²SCAN+U (U = 1 eV on Pu), with Bader's analysis of the density", "program": "our DFT code", "known_error": "In our tests on over 100 crystals, our DFT code's and VASP's mean charges of an element differed by 0.01 e in the median, and by about 0.3 e at most, in perchlorates, where our DFT code's match a calculation with all the electrons."}, "notes": ["A Bader charge is not an oxidation state: in a salt it's usually smaller, and in an alloy it also counts how the atoms share the space.", "Our own script averages the atoms' charges, and gives any maximum of the density on a bond between two like atoms of a non-metal or metalloid to those atoms.", "The values leave out spin–orbit coupling.", "The remaining notes are on the crystal's structure and ground state.", "With spin–orbit coupling a gap in r²SCAN+U is usually too narrow, so it needn't be nearer the real one than the gap without.", "r²SCAN+U can choose the wrong magnetic order, or give one to a crystal that really has none."], "caution": "The crystal's structure or ground state is in some doubt; see the notes after the results.", "values": {"mean_charges_e": {"K": 0.87, "La": 2.17, "Pu": 2.77, "O": -1.11}, "mean_basin_volumes_Å3": {"K": 19.5, "La": 18.5, "Pu": 12.9, "O": 16.1}}, "structure": {"cell": {"a": 8.746}, "sites": [["K", "8c", 0.25, 0.25, 0.25], ["La", "4a", 0, 0, 0], ["Pu", "4b", 0.5, 0.5, 0.5], ["O", "24e", 0.2712, 0, 0]], "relaxed_in": "r²SCAN+U (U = 1 eV on Pu)", "starting_structure": "a calculated one from the Alexandria database"}, "ground_state": {"method": "r²SCAN+U", "program": "our DFT code", "energy_above_hull_meV_per_atom": 13, "magnetic_order": "antiferromagnetic"}, "notes_on_the_results": {"notes": ["The remaining notes are on the crystal's structure and ground state.", "The ground state's moments on plutonium are the spins alone, without the orbital moments that spin–orbit coupling brings. The real moments on plutonium, and their order, may be quite different, or they may vanish."]}, "run_times": {"this_property": ["Our DFT code, r²SCAN+U single point with Bader charges (20 atoms, 108 k-points, spin-polarised): 7 s on 16 vCPUs (AMD EPYC)."]}}